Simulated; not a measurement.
{"formula": "Co2Pd", "space_group": "I4/mmm", "property": "magnetic ground state among collinear orders", "method": {"name": "r²SCAN", "program": "dft", "known_error": "On metals of V to Ni other than oxides and halides in our tests, it told rightly whether a magnet has a net moment or is an antiferromagnet in 82 of 96, made strong magnets' net moments 14% too large on average, and gave moments to 13 of 22 that have no magnetic order. Its competing phases and elements may have used any of our builds. Put on one zero, their energies agreed within 0.13 meV per atom in nine of ten, but about one magnetic run in fifty ended in another state."}, "notes": ["The moments are spins alone, and a site's is that within a sphere whose radius is about 0.4 of its atom's shortest bond.", "Moments that are too large can reverse the polarisation's sign, as they do in iron.", "r²SCAN puts the magnetic metals Cr, Fe and Co too low in energy beside many of their compounds, so one that has been made can seem unstable, most of all where that element is among its competing phases.", "In our tests r²SCAN made most magnetic metals' net moments too large, a few by over half. A weak moment can be several times too large, and even a large one may not be real."], "caution": "Some of these results are doubtful; see the notes after them.", "values": {"magnetic_order": "ferromagnetic", "kind_of_order_is_decided_in_this_method": true, "net_moment_μB_per_formula_unit": 4.3, "magnetisation_T": 1.33, "site_moments_μB": {"Co": 2.15, "Pd": 0.21}, "spin_polarisation_at_fermi_level_percent": -66, "list_of_orders": [{"order": "parallel spins", "energy_meV_per_magnetic_atom": 0}, {"order": "spins opposed in none of the Co–Co pairs at 2.37 Å, none at 2.92 Å and all at 3.26 Å", "energy_meV_per_magnetic_atom": 42}, {"order": "spins opposed in 1/4 of the Co–Co pairs at 2.37 Å, half at 2.92 Å and none at 3.26 Å", "energy_meV_per_magnetic_atom": 158}, {"order": "spins opposed in half of the Co–Co pairs at 2.37 Å, half at 2.92 Å and all at 3.26 Å", "energy_meV_per_magnetic_atom": 269}, {"order": "spins opposed in all of the Co–Co pairs at 2.37 Å, none at 2.92 Å and all at 3.26 Å", "energy_meV_per_magnetic_atom": 416}]}, "structure": {"cell": {"a": 2.926, "c": 8.814}, "sites": [["Co", "4e", 0, 0, 0.3153], ["Pd", "2a", 0, 0, 0]], "relaxed_in": "r²SCAN", "starting_structure": "a calculated one from the Alexandria database"}, "ground_state": {"method": "r²SCAN", "program": "dft", "energy_above_hull_meV_per_atom": 54}, "notes_on_the_results": {"notes": ["By their coarse meshes of k-points, the list's energies can be several meV off.", "The polarisation is averaged over about 0.1 eV, and is negative since it favours the minority spin.", "The crystal's relaxation moved far from the starting structure.", "The crystal's relaxation began in space group Immm with 3 atoms in the primitive cell, and ended within 0.03 Å of the higher symmetry of space group I4/mmm.", "This is the lowest state found from 16 collinear starts. The list's distances and energies, per Co, are from rougher runs with fewer k-points, on the structure relaxed from parallel spins. With the two compared states relaxed and with the full k-points, the best other state lies 39 meV per Co higher. The list leaves out further states, from +270 up."]}}